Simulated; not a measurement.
{"formula": "LaAgAl4", "space_group": "C2/m", "property": "plasma frequency and Fermi velocity", "method": {"name": "r²SCAN", "program": "The DFT code and BoltzTraP2 26.3.1", "known_error": "In our tests on 28 metals, its plasma frequencies missed the measured ones by 13% in the median and were mostly too high, most of all in the magnets Fe and FeSn, at 1.7 and 2.6 times the measured."}, "notes": ["BoltzTraP2 interpolated the bands from 15620 irreducible k-points. The sums over the Fermi surface are at 300 K, without spin–orbit coupling. The plasma frequency is Drude's, unscreened. All electrons are taken to have one mean free path λ, which isn't calculated. Correlations that make electrons heavier are left out."], "structure": {"cell": {"a": 10.369, "b": 7.027, "c": 7.186, "beta": 110.33}, "sites": [["La", "4i", 0.1608, 0, 0.7832], ["Ag", "4i", 0.3963, 0, 0.2127], ["Al", "4g", 0, 0.2891, 0], ["Al", "4i", 0.1647, 0, 0.2625], ["Al", "8j", 0.1145, 0.3082, 0.4408]], "relaxed_in": "r²SCAN", "starting_structure": "a calculated one from the Alexandria database"}, "values": {"plasma_frequency_eV": 3.25, "rms_fermi_velocity_1e5_m_per_s": 5.02, "resistivity_times_mean_free_path_1e-16_ohm_m2": 25.6, "lowest_plasma_frequency_eV": 2.68, "highest_plasma_frequency_eV": 3.55, "resistivity_times_mean_free_path_along_best_axis_1e-16_ohm_m2": 22.4, "resistivity_times_mean_free_path_along_worst_axis_1e-16_ohm_m2": 35.0}, "ground_state": {"method": "r²SCAN", "program": "dft", "energy_above_hull_meV_per_atom": 87, "magnetic_order": "none"}, "notes_on_the_results": {"notes": ["The plasma frequency is 3.55 eV at 22° from [101], 3.44 along b and 2.68 along [10−1], with a root mean square of 3.25. On their own k-mesh, these sums have 0.33 states per eV and atom at the Fermi level.", "The resistivity times λ is 22.4 × 10⁻¹⁶ Ω m² along b, 22.7 at 16° from [101] and 35.0 at 6° from [10−1], with a harmonic mean of 25.6."]}, "run_times": {"this_property": ["r²SCAN single point with band energies, 22 runs (12 atoms, 189 k-points): from 9 s (bands at 95 k-points) to 81 s (bands at 1,736 k-points) on 16 vCPUs, summing to 12 min.", "BoltzTraP2, band interpolation and Boltzmann transport, 4 runs (12 atoms): from 4 s (7 bands, 270 irreducible k-points) to 23 s (7 bands, 1,859 irreducible k-points) on 4 vCPUs, summing to 37 s.", "BoltzTraP2, band interpolation and Boltzmann transport, 2 runs (12 atoms, 7 bands): 71 s (5,356 irreducible k-points) and 14 min (15,620 irreducible k-points) on 32 vCPUs (Intel Xeon).", "Together these used 11 vCPU-hours."]}}